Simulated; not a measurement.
{"step": "HCO* → CO* + H*", "face": "PtSi(011)", "about": "Part of a network of reactions for the thermal atomic layer deposition of PtSi on itself. The slab was cut from the crystal at rev-vdW-DF2's lattice (a = 5.657, b = 3.626, c = 5.967 Å), and is 8.2 Å thick, with its lowest 50% of atoms held and Si outermost. In rev-vdW-DF2 it had the lowest surface energy of 37 endings of 9 low-index faces that aren't polar, each in its smallest cell, at chemical potentials midway between those of the film's equilibria with its two neighbouring solids. In rev-vdW-DF2's tests of this slab with Cl, CO and an adatom, a finer k-mesh than the energies' moved an energy of adsorption by up to 0.02 eV (1.4%), and more held layers by 0.11 eV (9.7%), where the percentages are of those energies' mean size.", "method": "Plane-wave PAW DFT in our DFT code. rev-vdW-DF2 made the structures and vibrations, from starts that learned potentials proposed, and r²SCAN+rVV10, optB88-vdW and RPBE are single points on those structures. optB88-vdW is close kin to rev-vdW-DF2, so their agreement shows little, and RPBE has no dispersion, so it binds large fragments too weakly. A star marks what is adsorbed. Each fragment is alone in its cell on a clean face, where a film that grows is crowded and rough. Energies are electronic, with no zero-point energy unless they say so. The slab is Pt48Si48, with its lowest 48 atoms held, in a cell of 1.58 nm² by 25 Å, with a dipole correction. Its k-mesh is 2×2 shifted for structures and 2×2 shifted for energies, which are extrapolated from a Gaussian smearing of 0.2 eV. Each energy had a search for lower electronic states. rev-vdW-DF2's also tested for a magnet, and the other methods have spin only where it found one. Wavenumbers are with the slab held still, so by the reduced mass the stretch of a bond to one of its atoms is too low, by up to about half where that atom is much the lighter. Reactants and products are each at their lowest found, and apart, from runs that aren't among those timed here. Atoms count as bonded within 1.22 times the sum of their covalent radii plus 0.1 Å, and hollows of different stacking aren't told apart.", "search": "The learned potential PET-MAD began 18 scans and 40 guesses with the bonds half made, and refined the lowest, which it also tried at 24 other places. Another learned potential climbed from 32 copies of the lowest tops. DFT tried 1 of the lowest paths, and a lower one may exist. Moves between sites and conformers are taken to be faster than the step. One calculator jumped between all these structures, which is the likely cause of any warning on its trajectory's energy.", "known_errors": ["Against 15 barriers of small molecules on Ru, Rh, Ir and NiAl, derived from measurements (three are those of functionals that match molecular beams, one of them RPBE), the mean absolute error was 0.41 eV (46% of the mean size) in rev-vdW-DF2, 0.50 (55%) in r²SCAN+rVV10, 0.35 (39%) in optB88-vdW and 0.16 (18%) in RPBE. On average rev-vdW-DF2 put the 7 from the gas 0.56 eV (77%) too low, the 5 splittings on the surface 0.29 eV (31%) too low and the 3 recombinations 0.28 eV (22%) too high. In rev-vdW-DF2, 29 differences between them of over 0.2 eV (0.87 on average) were 58% off, and 86% had the right sign. So rev-vdW-DF2 missed our pass mark (0.2 eV and 25%, with differences under 50% off and 85% right in sign). RPBE met it. Trends between faces are barely tested. No measured case had a halogen, a precursor or a large ligand, or was on Mo or a silicide.", "A random 162 steps were searched again on PET-MAD alone, about three times as hard and from another seed. In rev-vdW-DF2 its top was over 0.1 eV lower (about 14% of a typical barrier) in 24, and that much higher in 11. Only 10 of the lower ones were converged saddles that lead to the products, and those were at most 0.5 eV lower.", "As a test of the program alone, VASP made r²SCAN+rVV10 single points on the same structures for 1099 steps of smaller fragments without spin. Its barriers differed from our DFT code's by a mean 0.004 eV (0.6% of their mean size), and by at most 0.03."], "outcome": "The top is a saddle that was converged on DFT's forces, with a negative curvature along its mode. DFT relaxations from its two sides gave the structures before and after it. Those could stop at 0.05 eV/Å, so either may be a shelf and no true minimum.", "top_above_the_reactants_eV": {"rev-vdW-DF2": 0.75, "r²SCAN+rVV10": 0.85, "optB88-vdW": 0.72, "RPBE": 0.52, "range": "0.33 eV, 46% of their mean size (0.13 eV without RPBE)"}, "reaction_energy_eV": {"rev-vdW-DF2": 0.0, "r²SCAN+rVV10": -0.04, "optB88-vdW": -0.05, "RPBE": -0.25, "range": "0.25 eV, of values near zero (0.05 eV without RPBE)", "signs": "too near zero to tell"}, "rates": {"about": "By transition-state theory, at kT/h over the highest in free energy of the top and the two sides, with no tunnelling, diffusion or count of equivalent paths. Where two fragments meet, a constant is per site, and is to be multiplied by both coverages. The adsorbate's atoms vibrate harmonically on a rigid slab, with imaginary modes and those under 50 cm⁻¹ raised to that, which understates the entropy of what is loosely bound.", "°C": [200, 300, 400], "forward": {"rev-vdW-DF2_zero_point_change_to_the_top_eV": -0.18, "rev-vdW-DF2_prefactor_over_the_top_at_300_°C_per_s": "1.2e+14", "log10_rate_constant_per_s": {"rev-vdW-DF2": [7.8, 9.0, 9.9], "r²SCAN+rVV10": [6.8, 8.2, 9.2], "optB88-vdW": [8.1, 9.3, 10.1], "RPBE": [10.3, 11.1, 11.6], "range": [3.5, 2.9, 2.4], "range_without_RPBE": [1.3, 1.1, 0.9]}}, "backward": {"rev-vdW-DF2_zero_point_change_to_the_top_eV": -0.07, "rev-vdW-DF2_prefactor_over_the_top_at_300_°C_per_s": "3.6e+12", "log10_rate_constant_per_s": {"rev-vdW-DF2": [5.3, 6.6, 7.5], "r²SCAN+rVV10": [3.9, 5.5, 6.5], "optB88-vdW": [5.0, 6.4, 7.3], "RPBE": [5.2, 6.5, 7.4], "range": [1.4, 1.1, 1.0], "range_without_RPBE": [1.4, 1.1, 1.0]}}}, "in_rev-vdW-DF2": {"apart": {"HCO*": "C to 1 Pt and 1 Si; O to 1 Si", "CO*": "C to 1 Si", "H*": "H to 1 Si"}, "along_the_path": {"before": {"eV_against_the_top_on_the_structures_mesh": -0.56, "parting_C1–H2_Å": 1.13, "bonded": "C to 1 Si"}, "top": {"eV_against_the_top_on_the_structures_mesh": 0.0, "parting_C1–H2_Å": 1.66, "bonded": "C to 1 Si; H to 1 Si"}, "after": {"eV_against_the_top_on_the_structures_mesh": -0.76, "parting_C1–H2_Å": 3.77, "bonded": "C to 1 Si; H to 1 Si"}}, "at_the_top": {"bonds_to_the_slab_Å": {"C1–Si(s)": [2.0], "H2–Si(s)": [1.65]}, "own_bonds_Å": {"C1–O3": 1.16}, "bader_charge_e": -0.8, "bader_charges_e": {"C1": 0.61, "H2": -0.36, "O3": -1.05}, "work_function_eV": {"clean": 5.07, "with_it": 5.07}, "largest_move_of_a_slab_atom_Å": 0.16, "wavenumbers_cm-1": "785i 27 132 274 329 418 645 1363 1883", "structure_Å": "C1 0.00 0.00 1.74; H2 1.23 1.04 1.35; O3 -0.28 -0.11 2.86; Si(s) -0.47 -0.72 -0.07; Si(s) 1.80 1.66 -0.06"}}, "run_times": ["a search for a fragment's poses with the learned potential PET-MAD (99 atoms): 199 s on 16 vCPUs (Intel Xeon).", "a search for a step's saddles with the learned potential PET-MAD (99 atoms): 1,720 s on 16 vCPUs (AMD EPYC).", "rev-vdW-DF2 search for a saddle and its ends in our DFT code, with the learned potential PET-MAD choosing the steps (99 atoms): 933 s on 16 vCPUs (AMD EPYC).", "rev-vdW-DF2 relaxation of a slab in our DFT code (96 atoms): 43 s on 16 vCPUs (AMD EPYC).", "rev-vdW-DF2 single point on a slab in our DFT code, with a search for lower electronic states, 3 runs (96 to 99 atoms): 25 to 295 s each on 16 vCPUs (AMD EPYC).", "r²SCAN+rVV10 single point on a slab in our DFT code, with a search for lower electronic states, 2 runs (96 to 99 atoms): 137 to 148 s each on 16 vCPUs (AMD EPYC).", "optB88-vdW single point on a slab in our DFT code, with a search for lower electronic states, 2 runs (96 to 99 atoms): 42 to 80 s each on 16 vCPUs (AMD EPYC, Intel Xeon).", "RPBE single point on a slab in our DFT code, with a search for lower electronic states, 2 runs (96 to 99 atoms): 25 to 55 s each on 16 vCPUs (AMD EPYC).", "searches for saddles and their ends with a learned potential, and not DFT (99 atoms): 7 s on one shared H100.", "rev-vdW-DF2 force constants of an adsorbate by finite differences in our DFT code (99 atoms): 566 s on 16 vCPUs (Intel Xeon)."]}